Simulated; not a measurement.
{"formula": "CaAg2V4O12", "space_group": "P4/nbm", "property": "refractive index and optical absorption", "method": {"name": "r²SCAN by independent particles, moved to HSE06's gap, without excitons, local fields, phonons or spin–orbit coupling", "program": "dft", "known_error": "In our tests on 54 crystals with direct gaps over 1.2 eV, it missed the refractive index measured below the gap by 3% on average, while Abbe numbers were about a quarter too high, and absorption near the edge was often only half the measured."}, "notes": ["The onsets share the error of HSE06's gap. In our tests on 25 oxides of early transition metals to which it gave 2 to 4 eV, HSE06 missed the measured gap, mostly an edge of absorption, by 0.4 eV on average, and was usually too wide.", "The remaining notes are on the crystal's structure and ground state.", "r²SCAN puts Cu's and Ag's filled d levels too high, so such a compound's gap is typically 0.8 to 1.5 eV too narrow, and can close."], "structure": {"origin_choice": 2, "cell": {"a": 10.337, "c": 4.972}, "sites": [["Ag", "4e", 0, 0, 0], ["Ca", "2a", 0.25, 0.25, 0], ["V", "8l", 0.5267, 0.25, 0.5], ["O", "8m", 0.1299, 0.8701, 0.353], ["O", "16n", 0.0606, 0.1815, 0.2596]], "relaxed_in": "r²SCAN", "starting_structure": "a calculated one from the Materials Project"}, "values": {"refractive_index_at_long_wavelengths": 2.18, "electronic_permittivity": 4.76, "refractive_index_at_589_nm": 2.32, "refractive_index_at_589_nm_by_polarisation": {"across c": 2.27, "along c": 2.41}, "birefringence_at_long_wavelengths": 0.105, "birefringence_at_589_nm": 0.14, "abbe_number": 9.1, "onset_of_direct_absorption_at_1_per_μm_eV": 3.12, "onset_above_band_gap_eV": 0.0, "onset_of_direct_absorption_at_10_per_μm_eV": 3.2, "direct_absorption_at_589_nm_per_μm": 0, "efficiency_of_an_ideal_solar_cell_0.5_μm_thick_by_direct_absorption_percent": 3.2}, "ground_state": {"method": "r²SCAN", "program": "dft", "energy_above_hull_meV_per_atom": 0, "magnetic_order": "none"}, "notes_on_the_results": {"notes": ["Every transition is moved up by 1.11 eV, which makes the least direct gap 3.12 eV, as in HSE06. That is also its band gap.", "The transition across r²SCAN's least direct gap, at Z, is weak: its Kane energy 2|p|²/m is 0.39 eV, as a mean over polarisations (0.00 across c and 1.2 along c). The first transition at that point whose mean Kane energy is 1 eV or more lies 1.94 eV higher. But absorption is strong just above that gap, so the transition across the least direct gap doesn't describe the edge.", "The polarisations' onsets lie close together: their spread, from where one reaches 1 per μm to where all do, is 0.06 eV.", "Up to 10 eV, the mean ε₂, smoothed, has 6 peaks, of which the lowest in energy and the most prominent are 5.7 at 3.4 eV, 2.8 at 4.0 eV, 5.5 at 6.3 eV and 5.2 at 8.6 eV.", "Sunlight (AM1.5G) offers 1.3 mA/cm² above the band gap of 3.12 eV, of which a film 500 nm thick on a mirror, with no reflection at its front, absorbs 1.3. With only the radiative loss of a perfect absorber with that gap, a film's efficiency would be 3.2%."]}, "run_times": {"this_property": ["HSE06 single point with band energies (38 atoms, 45 k-points, bands at 8 k-points): 60 s on 32 vCPUs (AMD EPYC).", "r²SCAN single point with independent-particle optics, 2 runs (38 atoms, 32 k-points): 75 s (1 k-point for the optics, 104 empty bands) and 27 min (164 empty bands) on 4 vCPUs (Intel Xeon).", "Together these used 2.4 vCPU-hours."]}}